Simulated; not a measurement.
{"material": "amorphous SiO₂/largely crystalline HfO₂ with an oxide layer of 75% Al and 25% Ga", "family": "dipole layers between amorphous silica and largely crystalline hafnia", "design": {"dopant": "Ga", "codopant": "Al", "share": 75}, "added_cations_1e14_per_cm2": {"Al": 5.44, "Ga": 1.81}, "method": "Learned potentials made this structure. NEP89 quenched the two films, and PET-MAD relaxed them, and then, with every mass set to 25 u, melted the middle of the stack at 5000 K, held it at 3200 K for 4.5 ps, cooled it to 1400 K in 9 ps and then to 100 K, and relaxed it. r²SCAN at 500 eV (PAW, Γ point, dipole correction) then relaxed it for up to 12 steps, towards 0.12 eV/Å. Atoms tagged 0 stayed where the potentials put them, and those tagged 2 moved as one body. The undoped stacks' and crystalline oxides' values were calculated beforehand in the DFT code, with the same PAW files. A threshold shift is the vacuum step of a blank, which is the same stack with a layer of HfO₂, less this stack's.", "check_against_measurements": "This method missed its check: for six elements, differences between mean shifts were 0.32 V off, where 0.25 was allowed and predicting no change gives 0.44. That supports a large change's direction, and not its size. The other quantities are unchecked. Measured with Al alone, in other stacks: +40 mV for each 10¹⁴/cm² (Suarez-Segovia et al., IEEE Electron Device Letters), and +0.12 V for 0.56 nm of its oxide (Zheng et al., IEEE Transactions on Electron Devices, 2022). No measured shift was compared for Ga.", "limits": "There is no silicon channel, gate metal or fixed charge, and the layer was put at the interface by hand. The potentials have no explicit long-range electrostatics. PET-MAD's energies favour large dipoles more than r²SCAN's do, so it probably exaggerates differences between layers. The slab's free faces can set its gap. The melt's height is fixed by an assumed volume for each oxide, which the added thickness mostly repeats.", "note": "This is one small glass. Its step scatters from glass to glass by 0.6 to 1.2 V, depending on the layer, so only the mean of many is a prediction. A state's shares are as the DFT code divides it among the atoms, and another division would give other shares.", "zero_of_the_shifts": "The blank only adds HfO₂ to HfO₂, which should shift nothing, yet its vacuum step lies 0.26 ± 0.05 V from that of the stack with no layer, for an unknown cause. So the zero of these shifts is unsure by about that much, and those from the blank were mostly more negative than the measured ones.", "threshold_shift_of_all_cells_V": {"mean": 0.193, "standard_error": 0.076, "cells": 128, "mean_from_the_stack_with_no_layer": 0.458}, "r2SCAN": {"vacuum_step_hafnia_less_silica_eV": -1.506, "slab_gap_eV": 4.261, "highest_filled_state_shares": {"O": 0.95, "Si": 0.02, "Hf": 0.01, "Al": 0.02, "Ga": 0.0}, "lowest_empty_state_shares": {"O": 0.39, "Si": 0.0, "Hf": 0.61, "Al": 0.0, "Ga": 0.0}, "threshold_shift_V": -0.087, "largest_force_left_eV_per_angstrom": 0.066, "dopants": {"Al": {"effective_coordination_number": 4.56, "oxygen_bond_angstrom": 1.829, "share_of_its_oxygens_on_Si": 0.33, "share_of_its_oxygens_on_Hf": 0.67}, "Ga": {"effective_coordination_number": 4.32, "oxygen_bond_angstrom": 1.874, "share_of_its_oxygens_on_Si": 0.44, "share_of_its_oxygens_on_Hf": 0.56}}, "Si_O_Si_bridges": 41, "oxygens_on_one_Si": 14, "O_O_bonds": 0}, "structure_from_the_learned_potentials": {"cell_angstrom": [10.5, 10.5, 29.0], "elements": "O O O Si O O Si O O Si Si Si O O Si Si O Si O Si O Si Si Si O O Si O Si O O O Si Si O O Si O O Si O O Si O O O O O O O O O O Si O Si Si O O Si O O O O O O O O Si O O O O O O O Hf Hf Hf Hf Hf Hf O Hf O Hf O O O O Hf O Hf O O O Hf O O Hf O O O O O O Hf Hf O O O O Hf Hf O O O O O O O O O O Hf O O O O O Hf Hf Hf Hf O Hf O Hf O O O O O Hf O O O O O O Al Al O Al Ga O Al O O Al O O Ga Al", "tags": "10010000100000111011110111110010001010000100001011110011000110000111010121122221211111121222112222112211111121212121211121222121221122221212122111111111111111111111", "positions_angstrom": [[2.409, 7.908, 10.831], [1.394, 6.51, 7.722], [8.62, 4.161, 5.465], [1.132, 7.013, 11.184], [8.257, 10.079, 9.005], [5.277, 7.773, 5.937], [3.845, 8.242, 6.505], [9.301, 0.424, 6.903], [4.742, 8.63, 10.263], [4.896, 7.31, 9.215], [1.675, 0.043, 9.09], [8.517, 4.153, 8.593], [9.757, 8.275, 7.636], [2.667, 0.768, 8.054], [8.202, 9.946, 10.619], [6.913, 2.184, 11.323], [5.634, 1.918, 12.364], [6.628, 7.547, 6.791], [4.393, 6.013, 10.083], [3.372, 9.162, 10.961], [4.098, 2.071, 10.255], [8.31, 4.845, 11.684], [4.367, 3.67, 6.508], [5.938, 3.931, 16.56], [9.679, 9.52, 11.141], [9.589, 4.462, 12.659], [9.571, 3.677, 14.088], [10.423, 7.91, 15.782], [2.022, 5.938, 6.34], [6.277, 7.185, 8.357], [7.185, 8.849, 11.158], [3.202, 4.806, 6.373], [3.911, 0.792, 7.043], [8.727, 9.536, 7.554], [6.537, 2.531, 9.789], [3.847, 7.892, 8.109], [10.084, 9.133, 12.667], [3.892, 2.138, 6.085], [4.679, 3.568, 8.097], [0.535, 7.675, 8.443], [0.061, 2.708, 6.634], [7.404, 3.545, 11.957], [7.195, 4.681, 6.135], [7.486, 8.92, 6.723], [1.434, 8.998, 8.687], [0.747, 5.16, 5.623], [0.161, 10.432, 13.341], [3.81, 9.864, 6.262], [0.133, 7.054, 9.903], [7.86, 0.898, 11.323], [5.079, 6.792, 16.693], [3.608, 9.398, 12.578], [7.202, 4.192, 7.673], [10.064, 4.243, 6.284], [7.619, 6.167, 12.216], [3.55, 5.541, 11.463], [5.148, 2.332, 9.025], [7.341, 6.294, 6.074], [0.371, 0.977, 8.889], [4.074, 2.419, 11.855], [2.506, 10.448, 10.48], [2.702, 7.331, 5.75], [9.688, 4.899, 7.736], [8.979, 2.593, 8.709], [5.714, 4.137, 5.657], [1.895, 5.573, 11.331], [3.956, 4.028, 11.868], [8.519, 4.843, 10.061], [9.943, 1.676, 7.758], [3.946, 6.471, 12.7], [5.21, 1.019, 8.039], [8.758, 8.69, 13.622], [10.071, 0.852, 23.535], [0.728, 1.808, 19.117], [9.953, 4.486, 19.978], [1.321, 3.245, 21.519], [3.074, 4.663, 22.0], [1.321, 2.0, 23.107], [8.327, 7.245, 23.11], [8.387, 3.75, 18.941], [6.573, 4.664, 22.0], [6.423, 1.887, 14.737], [8.427, 9.808, 17.999], [10.304, 0.422, 17.914], [3.127, 9.625, 19.905], [1.1, 3.677, 19.168], [6.659, 9.78, 19.87], [8.333, 8.494, 21.528], [6.444, 2.387, 16.812], [1.323, 5.773, 21.72], [10.074, 9.909, 22.013], [1.325, 8.494, 21.527], [5.59, 9.134, 15.654], [0.677, 1.698, 16.581], [10.077, 8.541, 23.49], [3.073, 8.543, 23.483], [8.322, 1.998, 23.105], [3.071, 3.295, 23.475], [3.027, 4.272, 19.737], [4.889, 8.68, 19.362], [10.072, 3.294, 23.48], [4.822, 0.524, 21.716], [4.865, 0.433, 14.656], [7.404, 8.068, 16.004], [8.425, 1.823, 18.585], [5.312, 1.561, 19.029], [6.789, 0.634, 17.968], [3.396, 5.984, 17.451], [4.824, 5.777, 21.712], [0.308, 2.624, 14.396], [6.57, 3.294, 23.471], [5.875, 8.225, 13.768], [3.071, 9.911, 22.009], [8.296, 8.404, 19.367], [3.078, 6.1, 23.528], [3.46, 7.256, 18.973], [8.325, 0.521, 21.721], [6.566, 4.305, 19.792], [8.852, 6.878, 18.003], [3.613, 8.542, 15.064], [3.072, 0.854, 23.531], [10.213, 9.402, 19.766], [1.32, 0.522, 21.722], [4.82, 3.251, 21.517], [6.572, 9.912, 22.009], [6.968, 0.203, 15.866], [6.574, 6.101, 23.528], [6.513, 7.371, 19.013], [8.328, 3.245, 21.519], [8.325, 5.774, 21.716], [1.548, 8.405, 19.37], [4.849, 3.346, 19.454], [4.821, 2.0, 23.101], [4.826, 7.247, 23.107], [10.073, 6.099, 23.533], [10.074, 4.66, 22.005], [8.215, 2.801, 14.406], [1.324, 7.246, 23.111], [1.968, 10.375, 15.034], [6.575, 8.543, 23.48], [1.313, 9.429, 17.605], [4.824, 8.499, 21.524], [6.57, 0.854, 23.529], [0.078, 6.218, 16.944], [3.099, 1.635, 12.835], [10.084, 4.753, 15.284], [9.683, 10.434, 15.88], [5.251, 9.632, 17.607], [1.769, 4.429, 17.147], [0.923, 6.615, 18.722], [4.164, 7.931, 13.499], [1.809, 8.736, 15.913], [5.566, 3.731, 15.013], [3.288, 0.213, 13.865], [7.297, 7.866, 12.664], [0.445, 7.723, 12.493], [0.514, 3.408, 16.212], [4.65, 4.221, 17.542], [2.064, 6.958, 16.359], [8.941, 8.869, 15.481], [9.955, 4.006, 17.64], [7.19, 4.83, 17.137], [6.94, 6.711, 17.27], [0.403, 0.822, 14.885]]}, "structure_after_r2SCAN": {"cell_angstrom": [10.5, 10.5, 29.0], "elements": "O O O Si O O Si O O Si Si Si O O Si Si O Si O Si O Si Si Si O O Si O Si O O O Si Si O O Si O O Si O O Si O O O O O O O O O O Si O Si Si O O Si O O O O O O O O Si O O O O O O O Hf Hf Hf Hf Hf Hf O Hf O Hf O O O O Hf O Hf O O O Hf O O Hf O O O O O O Hf Hf O O O O Hf Hf O O O O O O O O O O Hf O O O O O Hf Hf Hf Hf O Hf O Hf O O O O O Hf O O O O O O Al Al O Al Ga O Al O O Al O O Ga Al", "tags": "10010000100000111011110111110010001010000100001011110011000110000111010121122221211111121222112222112211111121212121211121222121221122221212122111111111111111111111", "positions_angstrom": [[2.557, 7.896, 10.769], [1.394, 6.51, 7.722], [8.62, 4.161, 5.465], [1.269, 7.024, 11.152], [8.257, 10.079, 9.005], [5.277, 7.773, 5.937], [3.845, 8.242, 6.505], [9.301, 0.424, 6.903], [4.855, 8.658, 10.199], [4.896, 7.31, 9.215], [1.675, 0.043, 9.09], [8.517, 4.153, 8.593], [9.757, 8.275, 7.636], [2.667, 0.768, 8.054], [8.344, 9.93, 10.604], [7.072, 2.201, 11.219], [5.828, 1.935, 12.275], [6.628, 7.547, 6.791], [4.459, 6.0, 10.08], [3.484, 9.18, 10.905], [4.151, 2.053, 10.278], [8.579, 4.795, 11.65], [4.367, 3.67, 6.508], [6.525, 3.81, 16.238], [9.859, 9.573, 11.058], [9.966, 4.348, 12.412], [10.079, 3.651, 13.877], [10.832, 8.034, 15.669], [2.022, 5.938, 6.34], [6.277, 7.185, 8.357], [7.399, 8.783, 11.163], [3.202, 4.806, 6.373], [3.911, 0.792, 7.043], [8.727, 9.536, 7.554], [6.574, 2.565, 9.737], [3.847, 7.892, 8.109], [10.355, 9.245, 12.581], [3.892, 2.138, 6.085], [4.679, 3.568, 8.097], [0.535, 7.675, 8.443], [0.061, 2.708, 6.634], [7.652, 3.499, 11.916], [7.195, 4.681, 6.135], [7.486, 8.92, 6.723], [1.434, 8.998, 8.687], [0.747, 5.16, 5.623], [0.544, 10.553, 13.106], [3.81, 9.864, 6.262], [0.21, 7.045, 9.919], [7.986, 0.89, 11.287], [5.591, 6.786, 16.427], [3.9, 9.38, 12.481], [7.202, 4.192, 7.673], [10.064, 4.243, 6.284], [8.054, 6.11, 12.35], [3.649, 5.521, 11.464], [5.148, 2.332, 9.025], [7.341, 6.294, 6.074], [0.371, 0.977, 8.889], [4.252, 2.42, 11.869], [2.55, 10.432, 10.466], [2.702, 7.331, 5.75], [9.688, 4.899, 7.736], [8.979, 2.593, 8.709], [5.714, 4.137, 5.657], [2.002, 5.574, 11.326], [4.079, 4.019, 11.874], [8.555, 4.887, 10.026], [9.943, 1.676, 7.758], [4.061, 6.444, 12.696], [5.21, 1.019, 8.039], [9.069, 8.865, 13.582], [10.761, 0.793, 23.218], [1.372, 1.79, 18.865], [10.632, 4.424, 19.671], [2.012, 3.186, 21.202], [3.764, 4.604, 21.683], [2.012, 1.941, 22.79], [9.018, 7.186, 22.793], [9.08, 3.63, 18.683], [7.264, 4.605, 21.682], [6.99, 1.75, 14.455], [9.07, 9.606, 17.557], [10.958, 0.454, 17.628], [3.784, 9.57, 19.607], [1.785, 3.642, 18.851], [7.362, 9.707, 19.539], [9.023, 8.435, 21.21], [7.028, 2.25, 16.494], [2.014, 5.714, 21.402], [10.765, 9.85, 21.696], [2.015, 8.436, 21.209], [6.071, 8.99, 15.474], [1.398, 1.722, 16.32], [10.768, 8.482, 23.172], [3.763, 8.484, 23.166], [9.013, 1.939, 22.788], [3.762, 3.236, 23.158], [3.704, 4.249, 19.433], [5.518, 8.58, 19.075], [10.762, 3.235, 23.163], [5.513, 0.466, 21.399], [5.396, 0.352, 14.514], [7.871, 7.944, 15.803], [9.106, 1.688, 18.273], [6.07, 1.56, 18.779], [7.435, 0.534, 17.687], [3.896, 5.939, 17.129], [5.515, 5.718, 21.394], [0.877, 2.676, 14.161], [7.261, 3.235, 23.154], [6.215, 8.088, 13.62], [3.761, 9.852, 21.692], [8.943, 8.311, 19.059], [3.768, 6.041, 23.211], [4.041, 7.218, 18.659], [9.015, 0.462, 21.403], [7.267, 4.264, 19.478], [9.403, 6.739, 17.768], [4.061, 8.575, 14.936], [3.763, 0.796, 23.214], [10.818, 9.362, 19.479], [2.011, 0.464, 21.405], [5.511, 3.192, 21.199], [7.263, 9.853, 21.691], [7.625, -0.006, 15.556], [7.265, 6.042, 23.21], [7.113, 7.28, 18.748], [9.019, 3.186, 21.201], [9.016, 5.715, 21.399], [2.182, 8.356, 19.076], [5.54, 3.332, 19.141], [5.512, 1.941, 22.784], [5.516, 7.188, 22.789], [10.764, 6.04, 23.215], [10.765, 4.601, 21.687], [8.79, 2.708, 14.229], [2.015, 7.187, 22.794], [2.373, 10.292, 14.813], [7.266, 8.484, 23.163], [1.936, 9.422, 17.368], [5.514, 8.44, 21.207], [7.261, 0.795, 23.212], [0.558, 6.246, 16.616], [3.385, 1.6, 12.909], [10.613, 4.78, 15.018], [10.249, 10.606, 15.684], [5.841, 9.63, 17.393], [2.421, 4.365, 16.845], [1.526, 6.588, 18.379], [4.506, 7.908, 13.362], [2.236, 8.707, 15.69], [6.13, 3.582, 14.704], [3.773, 0.142, 13.814], [7.736, 7.834, 12.66], [0.642, 7.787, 12.449], [1.146, 3.412, 15.922], [5.261, 4.166, 17.226], [2.54, 6.912, 16.024], [9.266, 9.112, 15.541], [10.576, 3.933, 17.347], [7.771, 4.724, 16.785], [7.468, 6.581, 17.014], [0.953, 0.881, 14.629]]}, "run_times": ["melt and quench of 2 cells with the learned potential PET-MAD, 64 runs (164 atoms): 2,020 to 6,448 s each on 4 vCPUs (AMD EPYC, Intel Xeon).", "r²SCAN relaxation, 128 runs (164 atoms): 102 to 666 s each on 16 vCPUs (AMD EPYC, Intel Xeon).", "HSE06 single point, 4 runs (164 atoms): 408 to 1,128 s each on 16 vCPUs (AMD EPYC, Intel Xeon)."]}